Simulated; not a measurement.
{"formula": "Tl3ZrBr7", "space_group": "Cm", "property": "Bader charges", "method": {"name": "r²SCAN+rVV10, with Bader's analysis of the density", "program": "our DFT code", "known_error": "In our tests on over 100 crystals, our DFT code's and VASP's mean charges of an element differed by 0.01 e in the median, and by about 0.3 e at most, in perchlorates, where our DFT code's match a calculation with all the electrons."}, "notes": ["A Bader charge is not an oxidation state: in a salt it's usually smaller, and in an alloy it also counts how the atoms share the space.", "Our own script averages the atoms' charges, and gives any maximum of the density on a bond between two like atoms of a non-metal or metalloid to those atoms.", "The values leave out spin–orbit coupling.", "The remaining notes are on the crystal's structure and ground state.", "The gap of a halide in r²SCAN+rVV10 is typically 25 to 35% too narrow, by our tests."], "structure": {"cell": {"a": 11.428, "b": 9.468, "c": 8.56, "beta": 122.41}, "sites": [["Tl", "2a", 0, 0, 0], ["Tl", "4b", 0.0104, 0.3003, 0.5555], ["Zr", "2a", 0.5049, 0, 0.0504], ["Br", "2a", 0.3292, 0, 0.1576], ["Br", "2a", 0.6868, 0, 0.9502], ["Br", "2a", 0.9939, 0, 0.6327], ["Br", "4b", 0.1445, 0.2964, 0.287], ["Br", "4b", 0.3554, 0.1923, 0.7945]], "relaxed_in": "r²SCAN+rVV10", "starting_structure": "a calculated one from the Alexandria database"}, "values": {"mean_charges_e": {"Tl": 0.7, "Zr": 2.27, "Br": -0.63}, "mean_basin_volumes_Å3": {"Tl": 32.6, "Zr": 12.8, "Br": 37.8}}, "ground_state": {"method": "r²SCAN+rVV10", "program": "our DFT code", "energy_above_hull_meV_per_atom": 65, "magnetic_order": "none"}, "repeats": [{"of": "Bader's analysis", "report": ["The program critic2 divided VASP's r²SCAN+rVV10 density of our DFT code's structure among the atoms by Bader's method.", "Bader charges, in e, as each element's mean: Tl +0.70, Zr +2.25 and Br −0.62."]}], "notes_on_the_results": {"notes": ["The basins leave out 4% of the cell, where the density is under 0.001 electrons per bohr³."]}, "run_times": {"this_property": ["Our DFT code, r²SCAN+rVV10 single point with Bader charges (11 atoms, 100 k-points): 8 s on 16 vCPUs (AMD EPYC)."]}}